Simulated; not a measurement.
{"formula": "DyCuSi", "space_group": "P6_3/mmc", "property": "orbital make-up of the electronic states", "method": {"name": "r²SCAN, with Löwdin's projections of the states", "program": "our DFT code", "known_error": "In our tests on 61 crystals, our DFT code and VASP agreed within 0.05 eV on a centre and 1 point on a share nine times in ten, but another choice of orbitals often changes a share by 10 to 60% of itself, and typically moves a centre by 0.1 eV, or by 0.3 for an early metal's d and 0.7 for a metal's p."}, "notes": ["Our DFT code projects the states on free atoms' orbitals, made orthogonal by Löwdin's method, and our own script averages over energy, so counts and shares are approximate.", "A shell's centre is the mean energy of the middle 80% of its filled states, over all its element's atoms, and its marks are the means around their 10% and 90% points. Its count includes its share of the bonds, so a formally empty shell has one too.", "Energies are from the Fermi level, and states are counted down to −12 eV, or −17 for Dy 5d and Si 3p. A shell may have gaps between its marks, so its centre is a mean and needn't be a level. Weight in a distant band can pull a mark far out, and the centre too.", "Densities of states are of both spins, and are converged to about 5%, except beside narrow peaks and in dips. Those at the Fermi level are averaged over about 0.1 eV, so beside a steep edge they take in its tail.", "The rest of the states lies in shells that aren't named, such as most elements' outer s, or in no orbital, as between the atoms. Most metals' empty p shells aren't projected on, so their neighbours' counts and shares take in part of that weight.", "The d shell of Dy is wide enough to take in part of the neighbours' states, so its weight in the filled states and at the Fermi level can be too high.", "The remaining notes are on the crystal's structure and ground state.", "Dy is calculated as trivalent, with its 4f electrons held in the core, so their moment and levels are left out. Its PAW file is pslibrary's, regenerated with an added f projector that was set by agreement with VASP."], "caution": "The crystal's structure or ground state is in some doubt; see the notes after the results.", "structure": {"cell": {"a": 4.105, "c": 7.566}, "sites": [["Dy", "2a", 0, 0, 0], ["Cu", "2c", "1/3", "2/3", 0.25], ["Si", "2d", "1/3", "2/3", 0.75]], "relaxed_in": "r²SCAN", "starting_structure": "a measured one from the Crystallography Open Database"}, "values": {"filled_shells": {"Dy 5d": {"electrons_per_atom": 2.2, "centre_eV": -2.82, "lower_mark_eV": -7.3, "upper_mark_eV": -0.7}, "Cu 3d": {"electrons_per_atom": 9.7, "centre_eV": -3.65, "lower_mark_eV": -4.4, "upper_mark_eV": -2.6}, "Si 3p": {"electrons_per_atom": 3.4, "centre_eV": -2.67, "lower_mark_eV": -5.1, "upper_mark_eV": -0.8}}, "states_at_the_fermi_level_per_eV_per_atom": 0.37, "mean_states_per_eV_per_atom_in_ranges_from_the_fermi_level": {"−1.5 to 0 eV": 0.53, "−0.3 to 0 eV": 0.17, "0 to 0.3 eV": 0.63, "0 to 1.5 eV": 0.42}, "shares_at_the_fermi_level_percent": {"Dy 5d": 64, "Si 3p": 15, "Cu 3d": 7, "the rest": 14}, "states_at_the_fermi_level_per_eV_per_atom_of_its_element": {"Dy 5d": 0.71, "Cu 3d": 0.077, "Si 3p": 0.17}}, "ground_state": {"method": "r²SCAN", "program": "our DFT code", "energy_above_hull_meV_per_atom": 0, "magnetic_order_without_4f_moments": "none"}, "notes_on_the_results": {"notes": ["Within 1.5 eV of the Fermi level the density of states, per eV and atom and averaged over about 0.1 eV, is highest (1.09) at −0.90 eV. It stays above half of that from −1.63 to −0.73 eV, which reaches beyond those 1.5 eV. Within 1.5 eV of the Fermi level it is lowest (0.13) at −0.20 eV.", "The remaining notes are on the crystal's structure and ground state.", "Learned potentials relaxed some other structures of this formula and put them higher, and DFT didn't calculate them, so one may still be lower."]}, "run_times": {"this_property": ["Our DFT code, r²SCAN single point with density of states (6 atoms, 500 k-points, 3,249-point k-mesh for the density of states): 20 s on 4 vCPUs (AMD EPYC)."]}}